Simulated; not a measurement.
{"formula": "SrYMg2Au4", "space_group": "R-3m", "property": "Bader charges", "method": {"name": "r²SCAN, with Bader's analysis of the density", "program": "our DFT code", "known_error": "In our tests on over 100 crystals, our DFT code's and VASP's mean charges of an element differed by 0.01 e in the median, and by about 0.3 e at most, in perchlorates, where our DFT code's match a calculation with all the electrons."}, "notes": ["A Bader charge is not an oxidation state: in a salt it's usually smaller, and in an alloy it also counts how the atoms share the space.", "Our own script averages the atoms' charges, and gives any maximum of the density on a bond between two like atoms of a non-metal or metalloid to those atoms.", "Electrons between the atoms, as in an electride, count as an atom's unless the density has a maximum there.", "The values leave out spin–orbit coupling."], "structure": {"cell": {"a": 4.674, "c": 28.902}, "sites": [["Sr", "3a", 0, 0, 0], ["Y", "3b", 0, 0, 0.5], ["Mg", "6c", 0, 0, 0.2432], ["Au", "6c", 0, 0, 0.1147], ["Au", "6c", 0, 0, 0.3989]], "relaxed_in": "r²SCAN", "starting_structure": "a calculated one from the Alexandria database"}, "values": {"mean_charges_e": {"Sr": 1.41, "Y": 1.78, "Mg": 1.53, "Au": -1.56}, "mean_basin_volumes_Å3": {"Sr": 19.8, "Y": 15.4, "Mg": 7.1, "Au": 33.2}}, "ground_state": {"method": "r²SCAN", "program": "our DFT code", "energy_above_hull_meV_per_atom": 42, "magnetic_order": "none"}, "run_times": {"this_property": ["Our DFT code, r²SCAN single point with Bader charges (8 atoms, 578 k-points): 22 s on 4 vCPUs (Intel Xeon)."]}}